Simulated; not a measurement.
{"formula": "Sc2Zn5Al", "space_group": "Amm2", "property": "plasma frequency and Fermi velocity", "method": {"name": "r²SCAN", "program": "The DFT code and BoltzTraP2 26.3.1", "known_error": "In our tests on 28 metals, its plasma frequencies missed the measured ones by 13% in the median and were mostly too high, most of all in the magnets Fe and FeSn, at 1.7 and 2.6 times the measured."}, "notes": ["BoltzTraP2 interpolated the bands from 666 irreducible k-points. The sums over the Fermi surface are at 300 K, without spin–orbit coupling. The plasma frequency is Drude's, unscreened. All electrons are taken to have one mean free path λ, which isn't calculated. Correlations that make electrons heavier are left out."], "values": {"plasma_frequency_eV": 4.55, "rms_fermi_velocity_1e5_m_per_s": 5.45, "resistivity_times_mean_free_path_1e-16_ohm_m2": 14.4, "lowest_plasma_frequency_eV": 3.8, "highest_plasma_frequency_eV": 4.93, "resistivity_times_mean_free_path_along_best_axis_1e-16_ohm_m2": 12.3, "resistivity_times_mean_free_path_along_worst_axis_1e-16_ohm_m2": 18.8}, "structure": {"cell": {"a": 4.344, "b": 6.116, "c": 9.805}, "sites": [["Sc", "2a", 0, 0, 0], ["Sc", "2b", 0.5, 0, 0.2903], ["Zn", "2a", 0, 0, 0.4751], ["Zn", "4d", 0, 0.2196, 0.735], ["Zn", "4e", 0.5, 0.2167, 0.5538], ["Al", "2b", 0.5, 0, 0.8103]], "relaxed_in": "r²SCAN", "starting_structure": "a calculated one from the Open Quantum Materials Database"}, "ground_state": {"method": "r²SCAN", "program": "dft", "energy_above_hull_meV_per_atom": 37, "magnetic_order": "none"}, "notes_on_the_results": {"notes": ["The plasma frequency is 4.93 eV along c, 4.84 along a and 3.80 along b, with a root mean square of 4.55. On their own k-mesh, these sums have 0.43 states per eV and atom at the Fermi level.", "The resistivity times λ is 12.3 × 10⁻¹⁶ Ω m² along a, 13.4 along c and 18.8 along b, with a harmonic mean of 14.4."]}, "run_times": {"this_property": ["r²SCAN single point with band energies (8 atoms, 336 k-points, bands at 105 k-points): 20 s on 4 vCPUs (AMD EPYC).", "r²SCAN single point with band energies, 4 runs (8 atoms, 336 k-points): from 13 s (bands at 283 k-points) to 18 s (bands at 666 k-points) on 16 vCPUs (AMD EPYC), summing to 66 s.", "BoltzTraP2, band interpolation and Boltzmann transport, 3 runs (8 atoms, 5 bands): from 6 s (105 irreducible k-points) to 7 s (666 irreducible k-points) on 4 vCPUs (AMD EPYC), summing to 20 s.", "Together these used 20 vCPU-minutes."]}}